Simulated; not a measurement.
{"material": "amorphous Ta₅₀La₂₅Nb₂₅ oxide", "nominal_atomic_percent": {"La": 7.69, "Nb": 7.69, "O": 69.23, "Ta": 15.38}, "how_its_cells_were_made": "The learned potential PET-MAD-S 1.6 cooled 6 melts of about 104 atoms (starting temperature 3900 to 4400 K) at 86 to 97 K/ps, with its pressure corrected to DFT's, to 45% of their starting temperature, and then to 300 K in a few ps. VASP, in r²SCAN+rVV10 without spin, then relaxed each glass's atoms and volume at 0 K. Springs kept the hot anions from pairing. So fast a quench leaves more disorder than a real glass has, and the composition may really crystallise or unmix.", "cell": "Number 3 of 6. One cell's values scatter about the glass's.", "atoms_in_the_cell": {"La": 8, "Nb": 8, "O": 72, "Ta": 16}, "structure": {"method": "A learned potential's quench, last relaxed in r²SCAN+rVV10 by our DFT code.", "cubic_cell_side_angstrom": 11.446, "positions_angstrom": {"La": [[9.62, 5.41, 4.22], [0.31, 8.61, 2.2], [1.71, 0.86, 11.23], [6.59, 4.54, 8.63], [9.74, 3.33, 10.71], [6.2, 3.76, 4.81], [8.18, 7.43, 10.28], [2.18, 4.44, 5.26]], "Nb": [[4.4, 9.74, 5.06], [0.2, 6.46, 10.67], [8.84, 2.33, 2.38], [9.1, 11.12, 0.41], [8.27, 8.54, 2.62], [3.3, 6.13, 8.72], [1.19, 4.64, 1.96], [11.1, 9.61, 9.77]], "O": [[11.38, 5.04, 9.05], [5.61, 11.15, 4.9], [5.0, 2.04, 3.26], [11.08, 11.05, 11.01], [3.65, 10.66, 11.41], [1.64, 10.52, 1.54], [7.39, 7.55, 4.13], [11.12, 4.86, 6.55], [2.24, 3.3, 3.12], [2.56, 6.16, 7.05], [10.04, 3.0, 3.52], [0.44, 8.38, 11.08], [3.0, 1.07, 9.18], [6.06, 8.92, 10.08], [4.27, 5.01, 3.95], [9.68, 9.82, 1.82], [7.28, 7.96, 8.0], [9.31, 9.53, 10.48], [5.54, 3.98, 1.37], [4.28, 3.2, 6.15], [0.67, 6.35, 1.13], [9.12, 6.74, 6.2], [3.31, 10.4, 3.71], [3.33, 2.23, 0.82], [9.16, 0.52, 5.94], [9.61, 3.14, 8.27], [3.05, 5.25, 1.72], [3.46, 8.11, 8.66], [5.5, 8.52, 6.37], [10.64, 7.54, 9.19], [7.49, 2.89, 9.98], [3.16, 0.79, 6.74], [5.16, 11.16, 1.92], [9.8, 7.67, 3.21], [10.0, 1.39, 1.14], [5.26, 6.53, 8.84], [0.22, 7.52, 6.84], [7.04, 5.46, 10.93], [4.87, 8.8, 1.08], [1.97, 3.35, 7.45], [7.75, 0.68, 1.68], [8.65, 0.69, 10.32], [7.4, 10.14, 3.34], [7.51, 2.05, 7.39], [10.01, 5.79, 11.17], [2.07, 6.04, 10.13], [7.53, 1.85, 3.83], [6.5, 5.73, 6.27], [2.38, 6.77, 4.53], [2.85, 9.48, 6.35], [8.26, 9.23, 5.87], [5.39, 2.11, 8.55], [4.02, 4.29, 8.72], [8.76, 5.72, 8.6], [7.85, 7.19, 1.34], [11.13, 2.18, 6.56], [5.92, 0.37, 10.49], [2.71, 8.09, 2.17], [7.47, 10.99, 8.19], [4.66, 8.21, 4.0], [8.51, 3.83, 5.62], [1.37, 10.33, 9.02], [0.4, 5.15, 3.57], [10.34, 10.01, 7.99], [5.47, 6.46, 2.0], [7.54, 4.91, 3.19], [4.69, 10.35, 8.26], [0.39, 3.59, 0.72], [0.74, 8.94, 4.54], [7.44, 9.9, 0.67], [8.38, 3.72, 1.18], [0.35, 2.28, 9.59]], "Ta": [[6.91, 5.28, 1.37], [7.27, 7.43, 6.03], [3.73, 2.5, 7.78], [0.17, 3.28, 8.05], [8.82, 10.49, 7.02], [7.03, 1.22, 9.23], [3.97, 3.2, 2.18], [6.44, 0.32, 3.19], [3.39, 9.89, 1.8], [2.95, 10.96, 8.09], [5.65, 10.17, 0.03], [9.17, 2.39, 6.54], [1.63, 8.01, 5.76], [10.33, 6.22, 7.65], [3.93, 6.66, 2.96], [5.36, 8.47, 8.37]]}}, "density": {"method": "The volume that VASP's r²SCAN+rVV10 gave after the learned potential's quench.", "known_error": "It was 4% from the measured density (root mean square) in 45 oxide glasses and dense films.", "g_per_cm3": 6.54}, "thermal_conductivity": {"method": "Calculated by the harmonic theory of Allen and Feldman, in r²SCAN+rVV10 without spin, by our plane-wave PAW DFT code. That relaxed the cell's atoms again at its volume, to 0.003 eV/Å, and found its force constants by perturbation theory, at 500 eV and Γ. They were interpolated to 4×4×4 wavevectors, with the long-ranged forces of the Born charges. A mode's diffusivity sums its couplings to the others by the heat flux, and we gave that sum's delta function a Gaussian's standard deviation of 1 meV, which is four spacings of the lower half of the modes. The modes have Bose–Einstein statistics, and the structure is frozen at every temperature. Anharmonicity, the long free paths of sound waves, any electrons' heat and a film's interfaces are left out.", "known_error": "It usually reads low, and it failed its check on films. For about 55 bulk oxide glasses at room temperature, it gave a median 0.8 of the measured value, and 0.65 to 1.1 for eight in ten. About a quarter of those were measured as diffusivities, which we multiplied by our own heat capacities. For 19 oxide and nitride films the median was 0.8 too, but that range was 0.5 to 1.6, and it predicted the changes between one laboratory's films no better than assuming none. In–Zn and In–Ga–Zn oxides read 0.45 to 0.75, and no oxide of Hf or Zr could be checked. Other temperatures are nearly unchecked, and the cold values can be much lower still, as Si₃N₄'s was at 100 K.", "at_300_k_w_per_m_k": 0.677, "along_x_y_and_z_at_300_k_w_per_m_k": [0.683, 0.679, 0.67], "by_temperature_w_per_m_k": {"100 K": 0.368, "150 K": 0.488, "200 K": 0.572, "250 K": 0.633, "300 K": 0.677, "400 K": 0.734, "500 K": 0.766, "600 K": 0.785}}, "dielectric_response": {"method": "Perturbation theory in r²SCAN+rVV10 by our DFT code, on a shifted 2×2×2 mesh, with the ions' part from the harmonic modes at Γ. One soft mode can dominate that part in a cell.", "known_error": "These weren't themselves checked against measurements. In 356 oxide cells both constants were a median 2% above those of a method in VASP, whose static constant erred by about 25% against measured oxides. That one was 1.6 to 1.8 times too high for five of nine films with much La or Zr, and only 0.4 to 0.6 of the four highest measured constants, those of Nb₂O₅, SrTa₂O₆, LaLuO₃ and a bismuth borate.", "electronic_dielectric_constant": 4.29, "static_dielectric_constant": 23.2, "mean_born_charges_e": {"La": 4.54, "Nb": 5.75, "O": -2.46, "Ta": 5.94}}, "run_times": ["r²SCAN+rVV10 relaxation, perturbation theory with a field and Allen–Feldman sums in our DFT code (104 atoms): 612 s on 16 vCPUs (AMD EPYC)."]}